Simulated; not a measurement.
{"formula": "CsZnCrCl6", "space_group": "P312", "property": "magnetic ground state among collinear orders", "method": {"name": "r²SCAN+U+rVV10 (U = 1 eV on Cr)", "program": "dft", "known_error": "On oxides and halides with a U in our tests, it told rightly whether a magnet has a net moment or is an antiferromagnet in 158 of 184, missed measured ordered moments by 0.3 μB on average, and gave an order to 10 of 11 that really have none. Its competing phases and elements may have used any of our builds. Put on one zero, their energies agreed within 0.13 meV per atom in nine of ten, but about one magnetic run in fifty ended in another state."}, "notes": ["The moments are spins alone, and a site's is that within a sphere whose radius is about 0.4 of its atom's shortest bond.", "In our tests on five chlorides and bromides, the gap in r²SCAN with a U was up to 1.5 eV too narrow.", "The nearest spins form triangles, whose three spins can't all be opposed. So a non-collinear order, which this search leaves out, may be lower."], "caution": "Some of these results are doubtful; see the notes after them.", "values": {"magnetic_order": "antiferromagnetic", "kind_of_order_is_decided_in_this_method": false, "net_moment_μB_per_formula_unit": 0.0, "site_moments_μB": {"Cr": [2.74, -2.74]}, "list_of_orders": [{"order": "spins opposed in 2/3 of the Cr–Cr pairs at 6.21 Å and none at 7.82 Å", "energy_meV_per_magnetic_atom": -0.3}, {"order": "the ground state's order (spins opposed in 2/3 of the Cr–Cr pairs at 6.21 Å and all at 7.82 Å)", "energy_meV_per_magnetic_atom": -0.3}, {"order": "parallel spins", "energy_meV_per_magnetic_atom": 0}, {"order": "spins opposed in none of the Cr–Cr pairs at 6.21 Å and all at 7.82 Å", "energy_meV_per_magnetic_atom": 0.0}]}, "structure": {"cell": {"a": 6.21, "c": 7.82}, "sites": [["Cs", "1a", 0, 0, 0], ["Zn", "1d", "1/3", "2/3", 0.5], ["Cr", "1f", "2/3", "1/3", 0.5], ["Cl", "6l", 0.3701, 0.0112, 0.326]], "relaxed_in": "r²SCAN+U+rVV10 (U = 1 eV on Cr)", "starting_structure": "a calculated one from the Alexandria database"}, "ground_state": {"method": "r²SCAN+U+rVV10", "program": "dft", "energy_above_hull_meV_per_atom": 46}, "notes_on_the_results": {"notes": ["By their coarse meshes of k-points, the list's energies can be several meV off.", "The lowest orders that were compared lie within 1 meV per magnetic atom of each other, so in this method the crystal would order only below about 10 K, if at all, unless other pairs of spins couple more strongly.", "The magnetic order is undecided, since the lowest states are too close to rank with confidence. One of them has a net moment of 3.0 μB per formula unit, and the values are for another. Spins are opposed in 2/3 of the Cr–Cr pairs at 6.21 Å and in all at 7.82 Å. The spins form alternating (101) layers, 4.4 Å apart. With its spins parallel, the net moment is 3.00 μB per formula unit, which counts the spin outside the spheres too.", "This is the lowest state found from five collinear starts. The list's distances and energies, per Cr, are from rougher runs with fewer k-points, on the structure relaxed from parallel spins. With the full k-points, and relaxed only where that promised a gain, this state lies 0.3 meV per Cr below parallel spins. Relaxing this order promised next to no gain, so its structure is the one to which the parallel start relaxed. The gap depends on the order: in r²SCAN+U+rVV10 and on the same k-points, another state, with a net moment of 3.0 μB per formula unit, has a gap that is 0.07 eV narrower. The list leaves out the state without moments, which lies at +3411."]}}